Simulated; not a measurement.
{"formula": "LaAgAu", "space_group": "P-6m2", "property": "Bader charges", "method": {"name": "r²SCAN, with Bader's analysis of the density", "program": "our DFT code", "known_error": "In our tests on over 100 crystals, our DFT code's and VASP's mean charges of an element differed by 0.01 e in the median, and by about 0.3 e at most, in perchlorates, where our DFT code's match a calculation with all the electrons."}, "notes": ["A Bader charge is not an oxidation state: in a salt it's usually smaller, and in an alloy it also counts how the atoms share the space.", "Our own script averages the atoms' charges, and gives any maximum of the density on a bond between two like atoms of a non-metal or metalloid to those atoms.", "Electrons between the atoms, as in an electride, count as an atom's unless the density has a maximum there.", "The values leave out spin–orbit coupling."], "caution": "The crystal's structure or ground state is in some doubt; see the notes after the results.", "structure": {"cell": {"a": 4.758, "c": 3.748}, "sites": [["La", "1a", 0, 0, 0], ["Ag", "1d", "1/3", "2/3", 0.5], ["Au", "1f", "2/3", "1/3", 0.5]], "relaxed_in": "r²SCAN", "starting_structure": "a calculated one from the Alexandria database"}, "values": {"mean_charges_e": {"La": 1.58, "Ag": -0.52, "Au": -1.06}, "mean_basin_volumes_Å3": {"La": 22.6, "Ag": 23.3, "Au": 27.5}}, "ground_state": {"method": "r²SCAN", "program": "our DFT code", "energy_above_hull_meV_per_atom": 20, "magnetic_order": "none"}, "notes_on_the_results": {"notes": ["The remaining notes are on the crystal's structure and ground state.", "The crystal lies 20 meV per atom above another structure of this formula, one from our own calculations in space group P-62m."]}, "run_times": {"this_property": ["Our DFT code, r²SCAN single point with Bader charges (3 atoms, 3,528 k-points): 32 s on 4 vCPUs (Intel Xeon)."]}}